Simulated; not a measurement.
{"formula": "Tl2HfSe3", "space_group": "P2_1/m", "property": "point defect", "of": {"defect": "Pb on Tl's site", "site": ["Tl", "2e", 0.7504, 0.25, 0.5038]}, "method": {"name": "r²SCAN+rVV10 supercell at one k-point, searched from several starting structures in PBEsol, corrected for its size, and set against HSE06's band edges", "program": "VASP 6.6.1, with our DFT code for the band edges and the permittivity, and pydefect 0.10.1 for the correction"}, "notes": ["Charges from +1 to −1 were calculated, in a supercell of 48 atoms whose images lie 11.3 Å apart. There, at one mean-value k-point, away from Γ, VASP relaxed eleven defect structures with PBEsol, and then, with r²SCAN+rVV10, the best at each charge that the defect held. A relaxation stops, often at its first step in the second functional, once it is predicted to gain under 4 meV more in the first or 8 meV in the second, and that gain is counted. One that runs out of steps may have up to 50 meV left. The size correction (after Kumagai and Oba) uses a static permittivity of 21 to 29 by axis. Of two sites it is on the one that is lowest at a charge of +1, by 0.17 eV in PBEsol. Its other charges were started only there, and on another site its levels may differ.", "Only the nearest neighbours are listed, so longer bonds may be left out.", "The remaining notes are on the crystal's structure and ground state.", "Without spin–orbit coupling, a narrow gap in r²SCAN+rVV10 of a compound of Sb, Te, Hg or Tl can be too wide as well as too narrow.", "With spin–orbit coupling a gap in r²SCAN+rVV10 is usually too narrow, so it needn't be nearer the real one than the gap without."], "values": {"host_band_gap_eV": 1.02, "stable_charges": [1, 0], "transition_levels": [{"charges": "+1/0", "above_valence_band_eV": 1.01, "below_conduction_band_eV": 0.01, "kind": "shallow donor"}], "formation_energy_with_fermi_level_at_valence_band_top_eV": {"+1": -0.17, "0": 0.85}, "formation_energy_with_fermi_level_in_mid_gap_eV": 0.34, "growth_for_these_energies": {"favours_the_defect": "most", "chemical_potentials_from_elements_at_0_K_eV": {"Pb": 0.0, "Tl": -0.05}, "in_equilibrium_with": ["elemental Pb", "solid HfSe₂ from the Materials Project", "solid Tl₂PbHfSe₄ from the Materials Project"]}}, "structure": {"cell": {"a": 8.146, "b": 3.882, "c": 10.623, "beta": 97.39}, "sites": [["Tl", "2e", 0.0639, 0.25, 0.1587], ["Tl", "2e", 0.7504, 0.25, 0.5038], ["Hf", "2e", 0.4101, 0.25, 0.8345], ["Se", "2e", 0.1307, 0.25, 0.69], ["Se", "2e", 0.4526, 0.25, 0.2891], ["Se", "2e", 0.6913, 0.25, 0.0139]], "relaxed_in": "r²SCAN+rVV10", "starting_structure": "a measured one from the Crystallography Open Database"}, "ground_state": {"method": "r²SCAN+rVV10", "program": "our DFT code", "energy_above_hull_meV_per_atom": 0, "magnetic_order": "none"}, "notes_on_the_results": {"notes": ["Aligned by the mean electrostatic potential, HSE06's valence-band top lies 0.08 eV below r²SCAN+rVV10's, and its conduction-band bottom 0.20 eV above r²SCAN+rVV10's, whose gap is 0.75 eV with the supercell's settings. These values leave out spin–orbit coupling, which narrows the ground state's gap by 0.13 eV. Unless it is said below, a deep level stays put while those edges move, so its depth changes by that edge's shift.", "The level (+1/0) is shallow: no deeper state of its electron was found by a search that began in PBEsol, and a hydrogen-like model with a calculated band mass of 0.57 free-electron masses binds it by roughly 0.012 eV.", "At a charge of +1, it has 6 Se at 2.83 to 3.70 Å, where Tl had 6 Se at 3.07 to 3.50 Å, and lies 0.3 Å off the site.", "Spin–orbit coupling is left out, and could move a level in the 6p shell of Pb by half an eV or more, though hardly one in its 6s shell. At a charge of −1 the extra electrons spread widely from each of the search's usual starting structures that settled in PBEsol, whose conduction band lies too low. A DX centre isn't ruled out.", "With the Fermi level less than 0.17 eV above the valence-band top its energy is below zero, so it would form until it had pushed the Fermi level back."], "on_the_method": {"known_error": "Twenty donors' levels were 0.15 eV from measured ones on average, but the seven deeper than 0.1 eV were 0.4 off and the worst 1.4; formation energies were 0.5 eV off for Schottky and Frenkel pairs, nearly all in halides, and a like calculation of neutral oxygen vacancies was 0.8 eV off."}}, "run_times": {"this_property": ["Our DFT code, r²SCAN single point, 2 runs (12 atoms): 16 s (30 k-points) and 35 s (120 k-points) on 4 vCPUs (AMD EPYC).", "Our DFT code, r²SCAN single point with band energies (12 atoms, 72 k-points, bands at 137 k-points): 18 s on 16 vCPUs (AMD EPYC).", "Our DFT code, r²SCAN single point with band energies (12 atoms, 72 k-points, bands at 28 k-points): 30 s on 4 vCPUs (AMD EPYC).", "Our DFT code, HSE06 single point with band energies (12 atoms, 48 k-points, bands at 1 k-point): 3.3 min on 16 vCPUs (AMD EPYC).", "Our DFT code, r²SCAN single point with band energies (12 atoms, 70 k-points, bands at 4 k-points): 19 s on 4 vCPUs (AMD EPYC).", "Our DFT code, r²SCAN DFPT Γ-point phonons, permittivity and Born charges with their ground state (12 atoms, 72 k-points, 270-point k-mesh for the density and further k-points of its own for the field's response): 11 s on one H100 GPU.", "pydefect, finite-size charge corrections, 10 runs: 2 s each on 4 vCPUs (AMD EPYC), summing to 20 s.", "Its runs, timed or not, include those on the perfect crystal, and any on an element, but not those behind its hull of competing phases."]}}